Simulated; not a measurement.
{"formula": "Cs2AgVS4", "space_group": "Fddd", "property": "band gap", "method": {"name": "HSE06, without phonons or spin–orbit coupling, but for the values that name the coupling", "program": "dft", "known_error": "In our tests on nine compounds of Cu with an early transition metal, HSE06 was usually too wide, by 0.3 eV on average, and in two such oxides of Ag it was within 0.25."}, "notes": ["HSE06's band edges were sought on its k-mesh, at points where the ground state's bands lie at or near their edges, and where its own levels pointed to a narrower gap. So a place that symmetry doesn't fix is usually taken from those bands, and is only rough.", "Coordinates of k are in the reciprocal axes of the conventional cell."], "values": {"band_gap_eV": 2.41, "gap_type": "indirect", "valence_top_at": "near k = (0.52, 0, 0.05)", "conduction_bottom_at": "Γ", "least_direct_gap_eV": 2.6, "least_direct_gap_at": "near k = (0.52, 0, 0.05)", "band_gap_with_spin_orbit_eV": 2.41}, "structure": {"origin_choice": 2, "cell": {"a": 5.812, "b": 13.916, "c": 23.981}, "sites": [["Cs", "16g", 0.125, 0.125, 0.4448], ["Ag", "8a", 0.125, 0.125, 0.125], ["V", "8b", 0.125, 0.125, 0.625], ["S", "32h", 0.0799, 0.2823, 0.9283]], "relaxed_in": "r²SCAN+rVV10", "starting_structure": "a measured one from the Crystallography Open Database"}, "ground_state": {"method": "r²SCAN+rVV10", "program": "dft", "energy_above_hull_meV_per_atom": 0, "band_gap_eV": 1.61, "magnetic_order": "none"}, "notes_on_the_results": {"notes": ["Spin–orbit coupling doesn't change the gap in r²SCAN on this structure, and so is taken not to change HSE06's."]}, "run_times": {"this_property": ["HSE06 single point with band energies (16 atoms, 24 k-points, bands at 1 k-point): 21 s on 16 vCPUs (AMD EPYC).", "r²SCAN single point, 2 runs (16 atoms): 9 s (20 k-points) and 34 s (80 k-points) on 4 vCPUs (AMD EPYC).", "r²SCAN single point with band energies, 3 runs (16 atoms, 20 k-points): from 6 s (bands at 29 k-points) to 7 s (bands at 60 k-points) on 16 vCPUs (AMD EPYC), summing to 20 s.", "r²SCAN+SOC single point with band energies (16 atoms, 20 k-points, with a search for the band edges over many further k-points): 16 s on 16 vCPUs (AMD EPYC).", "Together these used 18 vCPU-minutes.", "Of these, the runs added for a study of the band edges with spin–orbit coupling (methods run: r²SCAN, r²SCAN+SOC) used 12 vCPU-minutes.", "A calculation may also rest on runs that weren't added for it."]}}